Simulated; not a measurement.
{"formula": "La2MoO6", "space_group": "I4_1/acd", "property": "core-level binding energy in X-ray photoemission", "of": {"line": "O 1s"}, "method": {"name": "HSE06 without the valence electrons' spin–orbit coupling, with a core electron taken out of one atom in a supercell of 144 atoms, and the valence electrons relaxed (ΔSCF)", "program": "dft", "known_error": "In our tests without moments, this calculation in HSE06 missed 25 measured lines of B to Ti by 0.45 eV on average, mostly on the low side."}, "notes": ["The hole leaves the supercell charged. The DFT code adds 0.36 eV for its periodic images, with the electrons' permittivity of 4.2 to 4.3 that it gives in r²SCAN.", "Counted from the valence band's top, an energy tells as much of that top as of the atom's charge, and a spectrum that is counted from the Fermi level would lie higher.", "The sites of O are numbered as the structure lists them, and a value without a site is the mean over its atoms.", "The energies are the calculation's own, with no measured line to set their scale. In the supercell, the DFT code's search for a lower state of the electrons was off. Satellites, vibrations and surfaces are left out.", "The remaining notes are on the crystal's structure and ground state.", "In a wide-gap oxide of Ti, V, Nb, Ta, Mo or W, the gap in r²SCAN is typically 0 to 15% below the measured edge of absorption, by our tests."], "structure": {"origin_choice": 2, "cell": {"a": 5.8, "c": 32.116}, "sites": [["La", "16d", 0, 0.25, 0.0385], ["Mo", "8a", 0, 0.25, 0.375], ["O", "16e", 0.2439, 0, 0.25], ["O", "32g", 0.1667, 0.0816, 0.8398]], "relaxed_in": "r²SCAN", "starting_structure": "a calculated one from the Materials Project"}, "values": {"binding_energy_from_the_valence_band_top_eV": 526.81, "binding_energy_from_the_valence_band_top_by_site_eV": {"O1": 525.62, "O2": 527.4}, "counted_from": "the valence band's top"}, "ground_state": {"method": "r²SCAN", "program": "dft", "energy_above_hull_meV_per_atom": 0, "magnetic_order": "none"}, "notes_on_the_results": {"notes": ["The same calculation in plain r²SCAN gives a mean of 528.12 eV. Part of that difference is the core's own, and alike in all of the element's crystals."]}, "run_times": {"this_property": ["HSE06 single point (36 atoms, 8 k-points): 32 s on 16 vCPUs (AMD EPYC).", "r²SCAN DFPT permittivity and Born charges with their ground state (36 atoms, 25 k-points, further k-points of its own for the field's response): 31 s on 16 vCPUs (AMD EPYC).", "pydefect, image-charge correction: 1 s on 4 vCPUs (AMD EPYC).", "HSE06 ΔSCF core-level binding energy from a ground state and a spin-polarised core-hole run, 2 runs (144 atoms, 2 k-points): 55 to 72 min each on 32 vCPUs.", "r²SCAN single point (36 atoms, 8 k-points): 14 s on 4 vCPUs (AMD EPYC).", "r²SCAN ΔSCF core-level binding energy from a ground state and a spin-polarised core-hole run, 2 runs (144 atoms, 2 k-points): 3.2 to 3.3 min each on 16 vCPUs (AMD EPYC).", "Together these used 70 vCPU-hours."]}}